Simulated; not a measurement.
{"formula": "NbAs", "space_group": "I4_1md", "property": "Seebeck coefficient against doping and temperature", "of": {"carriers": "electrons"}, "method": {"name": "Boltzmann equation at a constant relaxation time, on r²SCAN's bands with spin–orbit coupling", "program": "Our DFT code and BoltzTraP2 26.3.1", "known_error": "In our tests on six undoped semimetals at 300 K, it had the wrong sign in four, and missed the measured coefficients by 9 to 177 μV/K. Our only test on a doped crystal whose bands overlap by over 0.1 eV in r²SCAN was Cu₃SbSe₄, which is really a semiconductor, and there it missed measured coefficients by up to 340 μV/K."}, "notes": ["BoltzTraP2 interpolated the bands from 697 k-points that symmetry leaves distinct, and misses further points near the edges by about 3 meV.", "Each mass is that of one parabolic band with as many electrons and the same conductivity or Seebeck coefficient. Those are of the electrons alone, and count the undoped crystal's own among them.", "The values without an axis are for grains of all orientations side by side.", "While one sign of carrier conducts, the coefficient depends on how the relaxation time changes with energy, and not on its length. The second set of values has scattering in proportion to the density of states, which in doped crystals missed measurements by more, nearly always falling short, and sometimes had the wrong sign. Among undoped semimetals it had the measured sign in CoSi, NbP, NbAs and TaAs, but on r²SCAN's bands not in Fe₂VAl.", "Doping only moves the Fermi level in the static crystal's bands, which is crude at 10²¹ per cm³. Phonon drag and polarons are left out, and whether the crystal can be so doped or so heated isn't calculated."], "caution": "Some of these results are doubtful; see the notes after them.", "structure": {"cell": {"a": 3.458, "c": 11.763}, "sites": [["Nb", "4a", 0, 0, 0], ["As", "4a", 0, 0, 0.4178]], "relaxed_in": "r²SCAN", "starting_structure": "a measured one from the Crystallography Open Database"}, "values": {"net_doping_per_cm3": [1e+18, 1e+19, 1e+20, 1e+21], "seebeck_coefficient_microvolt_per_K": {"300 K": [-16, -26, -86, -52], "600 K": [-9, -12, -44, -91], "900 K": [-10, -11, -26, -93]}, "seebeck_coefficient_with_scattering_by_density_of_states_microvolt_per_K": {"300 K": [21, 20, 7, 2], "600 K": [20, 20, 19, 5], "900 K": [19, 19, 19, 10]}, "seebeck_coefficient_by_axis_microvolt_per_K": {"a": {"300 K": [-18, -28, -84, -50], "600 K": [-9, -12, -43, -87], "900 K": [-7, -8, -22, -87]}, "c": {"300 K": [-2, -14, -94, -65], "600 K": [-10, -14, -52, -114], "900 K": [-28, -29, -47, -126]}}, "conductivity_over_relaxation_time_1e18_per_ohm_m_s": {"300 K": [19, 19, 24, 92], "600 K": [35, 35, 37, 80], "900 K": [53, 53, 53, 77]}, "conductivity_over_relaxation_time_by_axis_1e18_per_ohm_m_s": {"a": {"300 K": [25, 25, 32, 120], "600 K": [46, 46, 48, 100], "900 K": [68, 68, 68, 98]}, "c": {"300 K": [6.4, 6.4, 8.3, 37], "600 K": [14, 14, 14, 34], "900 K": [22, 22, 22, 35]}}, "undoped_seebeck_coefficient_microvolt_per_K": {"300 K": -15, "600 K": -9, "900 K": -10}, "undoped_seebeck_coefficient_with_scattering_by_density_of_states_microvolt_per_K": {"300 K": 21, "600 K": 20, "900 K": 19}, "undoped_seebeck_coefficient_by_axis_microvolt_per_K": {"a": {"300 K": -17, "600 K": -8, "900 K": -7}, "c": {"300 K": 0, "600 K": -10, "900 K": -28}}, "undoped_conductivity_over_relaxation_time_1e18_per_ohm_m_s": {"300 K": 19, "600 K": 35, "900 K": 53}, "undoped_conductivity_over_relaxation_time_by_axis_1e18_per_ohm_m_s": {"a": {"300 K": 25, "600 K": 46, "900 K": 68}, "c": {"300 K": 6.4, "600 K": 14, "900 K": 22}}, "undoped_carriers_of_each_sign_per_cm3": {"300 K": 4.4e+19, "600 K": 1.4e+20, "900 K": 3e+20}, "fermi_level_above_the_conduction_band_bottom_eV": {"300 K": [0.03, 0.03, 0.06, 0.18], "600 K": [0.01, 0.02, 0.04, 0.16], "900 K": [0.0, 0.0, 0.02, 0.13]}, "conductivity_mass_in_electron_masses": {"300 K": [0.15, 0.15, 0.17, 0.31], "600 K": [0.25, 0.25, 0.26, 0.37], "900 K": [0.36, 0.36, 0.37, 0.44]}, "seebeck_mass_in_electron_masses": {"300 K": [1.4, 1.4, 1.5, 1.8], "600 K": [1.7, 1.7, 1.7, 1.9], "900 K": [1.9, 1.9, 1.9, 1.9]}, "highest_power_factor_over_relaxation_time_1e10_W_per_m_K2_s": {"300 K": 33, "600 K": 66, "900 K": 67}, "doping_at_that_power_factor_per_cm3": {"300 K": 3e+20, "600 K": 1e+21, "900 K": 1e+21}, "seebeck_coefficient_at_that_power_factor_microvolt_per_K": {"300 K": -84, "600 K": -91, "900 K": -93}, "overlap_of_these_bands_eV": 0.12}, "ground_state": {"method": "r²SCAN", "program": "our DFT code", "energy_above_hull_meV_per_atom": 0, "magnetic_order": "none"}, "notes_on_the_results": {"notes": ["The undoped crystal's own electrons and holes change the coefficient by 10 μV/K or more up to 10²⁰ per cm³ at 300 K, up to 10²¹ at 600 K and up to 10²¹ at 900 K, and the second set's often at heavier doping and lower temperature too. Those values hang on the overlap, and on giving electrons and holes the same relaxation time. r²SCAN can close a real gap. HSE06 gives these bands no gap.", "The bands have an overlap of 0.12 eV, against an overlap of 0.11 eV without spin–orbit coupling. A narrow gap or an overlap can change much with the method, and these results with it.", "Within 0.3 eV of their bottom, the conduction bands have minima at a point near k = (0.51, 0, 0.01) (4 valleys, with one spin), at a point near k = (0.5, 0, 0) (4 valleys, with one spin, 0.02 eV higher), at a point near k = (0.37, 0, 0.56) (8 valleys, with one spin, 0.03 eV higher), at a point near k = (0.38, 0, 0.53) (8 valleys, with one spin, 0.05 eV higher) and further off at other points. Here k is in the reciprocal axes of the conventional cell. Valleys with a barrier of under 15 meV between them count as one. Where the coupling parts the spins, a valley that is named for a point may lie beside it.", "If the real crystal has a gap, even HSE06 may leave it too narrow or closed, since the structure was relaxed without one, which can move the bonds that set it.", "The undoped values hang on the overlap, and the coefficient above all on the assumption that electrons and holes have the same relaxation time. At 300, 600 and 900 K the two sets disagree even in its sign, so the bands alone don't settle it.", "The highest power factor is sought among the dopings of 10¹⁷ to 10²¹ per cm³ that give the coefficient the carriers' own sign, and leave the Fermi level within 0.5 eV of the overlap. At 600 and 900 K it is still rising at one of those limits. At 300, 600 and 900 K its coefficient is under 100 μV/K in size, so the carriers' own conduction of heat would leave a poor thermoelectric.", "The remaining notes are on the crystal's structure and ground state.", "Only estimates put some other structures of this formula higher, so one may still be lower. They rest partly on a stored DFT result in ABINIT's r²SCAN, shifted by a fit to the scale of our DFT code's r²SCAN, and partly on a structure that a learned potential relaxed, and DFT didn't.", "The ground state's bands, in r²SCAN, touch or overlap only slightly, and that functional can close a real gap."]}, "run_times": {"this_property": ["Our DFT code, r²SCAN+SOC single point with band energies, 4 runs (4 atoms, 800 k-points): from 21 s (bands at 60 k-points) to 27 s (bands at 256 k-points) on 16 vCPUs, summing to 98 s.", "BoltzTraP2, band interpolation and Boltzmann transport (4 atoms, 8 bands, 697 irreducible k-points): 44 s on 4 vCPUs (AMD EPYC).", "BoltzTraP2, band interpolation and search for valleys (4 atoms, 8 bands, 697 irreducible k-points): 43 s on 4 vCPUs (AMD EPYC).", "Together these used 32 vCPU-minutes."]}}